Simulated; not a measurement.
{"fragment": "TiN", "formula": "TiN", "face": "TiN(100)", "about": "Part of a network of reactions for the thermal atomic layer deposition of TiN on itself. The slab was cut from the crystal at rev-vdW-DF2's lattice (a = 4.230 Å), and is 6.4 Å thick, with its lowest 50% of atoms held and N and Ti outermost. In rev-vdW-DF2 it had the lowest surface energy of 6 endings with the film's own formula, of 6 low-index faces that aren't polar, each in its smallest cell. In rev-vdW-DF2's tests of this slab with Cl, CO and an adatom, a finer k-mesh than the energies' moved an energy of adsorption by up to 0.03 eV (1.4%), a wider cell (where the site was the same) by 0.010 eV (0.5%), and more held layers by 0.12 eV (6.2%), where the percentages are of those energies' mean size. Its low work function can bring the program's warning of density in the vacuum, but 7.5 Å more vacuum moved the energies of NH₃, NH₂ and Br by under 0.001 eV (0.1% of their binding). Vibrations are taken on a rigid slab, so by the reduced mass the stretch of a bond to one of its N, other than H's, can be a quarter or more too low.", "method": "Plane-wave PAW DFT. rev-vdW-DF2 made the structures and vibrations, from starts that learned potentials proposed, and r²SCAN+rVV10, optB88-vdW and RPBE are single points on those structures. optB88-vdW is close kin to rev-vdW-DF2, so their agreement shows little, and RPBE has no dispersion, so it binds large fragments too weakly. A star marks what is adsorbed. Each fragment is alone in its cell on a clean face, where a film that grows is crowded and rough. Energies are electronic, with no zero-point energy unless they say so. The slab is Ti48N48, with its lowest 48 atoms held, in a cell of 1.07 nm² by 22.5 Å, with a dipole correction. Its k-mesh is 2×2 shifted for structures and 3×3 for energies, which are extrapolated from a Gaussian smearing of 0.2 eV. Each energy had a search for lower electronic states. rev-vdW-DF2's also tested for a magnet, and the other methods have spin only where it found one. Free molecules and solids were relaxed in rev-vdW-DF2 too, in cells and meshes of their own, and each method has one cutoff for them and the slab. Atoms count as bonded within 1.22 times the sum of their covalent radii plus 0.1 Å, and hollows of different stacking aren't told apart. Wavenumbers are with the slab held still, so by the reduced mass the stretch of a bond to one of its atoms is too low, by up to about half where that atom is much the lighter.", "search": "The learned potential PET-MAD relaxed 40 starts, which were made by docking it at random sites. It then tried 16 changes to the lowest. Another learned potential relaxed 48 more starts. DFT relaxed 2 of the proposed structures.", "known_errors": ["Against 9 binding energies of H, O and small molecules on Ru, Rh and Ir, derived from measurements, the mean absolute error was 0.33 eV (29% of the mean size) in rev-vdW-DF2, 0.49 (43%) in r²SCAN+rVV10, 0.33 (29%) in optB88-vdW and 0.29 (25%) in RPBE. In rev-vdW-DF2, all of them were too strong. RPBE's error is mostly that of NH₃ and two alkanes, which it binds too weakly or not at all. In rev-vdW-DF2, 7 differences between them of over 0.2 eV (0.61 on average) were 25% off, and 100% had the right sign. So rev-vdW-DF2 missed our pass mark (0.2 eV and 25%, with differences under 50% off and 85% right in sign). Trends between faces are barely tested. No measured case had a halogen, a precursor or a large ligand, or was on Mo or a compound.", "In all 26 whole reactions that were checked against tabulated enthalpies (of metal halides, carbonyls and RuO₄), all four methods put the way from the gaseous precursor to the film too far uphill, by a mean 1.6 to 1.9 eV a molecule (47% to 57% of the mean size). Their spread doesn't show this error, and how it's shared among the steps is unknown.", "A random 75 early fragments were searched again, about three times as hard and from another seed. In rev-vdW-DF2 that found a state over 0.1 eV lower (3% of a mean formation energy) in 6 of them, by at most 0.8 eV. The larger ones among them had had about 50 to 65 starts on PET-MAD, where later ones have 112."], "formation_energy_eV": {"reaction": "Ti(solid) + NH3(g) → TiN* + 1.5 H2(g)", "rev-vdW-DF2": 1.05, "r²SCAN+rVV10": 1.11, "optB88-vdW": 0.85, "RPBE": 1.47, "range": "0.62 eV, 55% of their mean size (0.26 eV without RPBE)", "signs": "agree"}, "in_rev-vdW-DF2": {"bonded": "Ti to 1 N and 4 Ti; N to 1 Ti", "bonds_to_the_slab_Å": {"Ti1–N(s)": [1.92], "Ti1–Ti(s)": [2.74, 3.0, 3.01, 3.11], "N2–Ti(s)": [1.89]}, "own_bonds_Å": {"Ti1–N2": 1.73}, "bader_charge_e": -0.18, "bader_charges_e": {"Ti1": 1.03, "N2": -1.21}, "work_function_eV": {"clean": 3.17, "with_it": 3.51}, "d_band_centre_of_the_bonded_atoms_when_clean_eV": 0.79, "largest_move_of_a_slab_atom_Å": 0.33, "wavenumbers_cm-1": "83 187 190 315 557 821", "poses_and_their_eV_above_it_on_the_structures_mesh": [["Ti to 1 N and 4 Ti; N to 1 Ti", 0.0], ["Ti to 2 N and 2 Ti; N to 1 Ti", 0.92]], "structure_Å": "Ti1 0.00 0.00 1.95; N2 0.33 -1.69 2.03; Ti(s) -2.19 -0.31 -0.09; Ti(s) -0.46 2.26 -0.13; Ti(s) 2.13 0.55 -0.09; Ti(s) 0.40 -2.04 0.17; N(s) -0.03 0.12 0.03"}, "run_times": ["a search for a fragment's poses with the learned potential PET-MAD (98 atoms): 118 s on 16 vCPUs (Intel Xeon).", "relaxations with a learned potential, and not DFT (98 atoms): 5 s on one shared H100.", "rev-vdW-DF2 relaxation of a slab, 3 runs (96 to 98 atoms): 72 to 168 s each on 16 vCPUs (AMD EPYC, Intel Xeon).", "rev-vdW-DF2 single point on a slab, with a search for lower electronic states, 3 runs (96 to 98 atoms): 50 to 1,245 s each on 16 vCPUs (AMD EPYC, Intel Xeon).", "r²SCAN+rVV10 single point on a slab, with a search for lower electronic states, 2 runs (96 to 98 atoms): 131 to 169 s each on 16 vCPUs (AMD EPYC).", "optB88-vdW single point on a slab, with a search for lower electronic states, 2 runs (96 to 98 atoms): 74 to 105 s each on 16 vCPUs (Intel Xeon).", "RPBE single point on a slab, with a search for lower electronic states, 2 runs (96 to 98 atoms): 47 to 154 s each on 16 vCPUs (Intel Xeon).", "rev-vdW-DF2 force constants of an adsorbate by finite differences in the DFT code (98 atoms): 205 s on 16 vCPUs (Intel Xeon)."]}